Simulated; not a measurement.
{"formula": "Ca3ZnSn2", "space_group": "Pnma", "property": "orbital make-up of the electronic states", "method": {"name": "r²SCAN, with Löwdin's projections of the states", "program": "our DFT code", "known_error": "In our tests on 61 crystals, our DFT code and VASP agreed within 0.05 eV on a centre and 1 point on a share nine times in ten, but another choice of orbitals often changes a share by 10 to 60% of itself, and typically moves a centre by 0.1 eV, or by 0.3 for an early metal's d and 0.7 for a metal's p."}, "notes": ["Our DFT code projects the states on free atoms' orbitals, made orthogonal by Löwdin's method, and our own script averages over energy, so counts and shares are approximate.", "A shell's centre is the mean energy of the middle 80% of its filled states, over all its element's atoms, and its marks are the means around their 10% and 90% points. Its count includes its share of the bonds, so a formally empty shell has one too.", "In our tests against measurement (in arXiv:1505.05245 and arXiv:2007.11150), r²SCAN put the d states of Zn and Cd 1.6 to 3.2 eV too high.", "Energies are from the Fermi level, and states are counted down to −17 eV. A shell may have gaps between its marks, so its centre is a mean and needn't be a level. Weight in a distant band can pull a mark far out, and the centre too.", "Densities of states are of both spins, and are converged to about 5%, except beside narrow peaks and in dips. Those at the Fermi level are averaged over about 0.1 eV, so beside a steep edge they take in its tail.", "The rest of the states lies in shells that aren't named, such as most elements' outer s, or in no orbital, as between the atoms. Most metals' empty p shells aren't projected on, so their neighbours' counts and shares take in part of that weight.", "The empty d shell of Ca is projected on for the shares, and not for the counts.", "The d shell of Ca is wide enough to take in part of the neighbours' states, so its weight at the Fermi level can be too high.", "These states are calculated without spin–orbit coupling, which would split Sn 5p."], "caution": "The crystal's structure or ground state is in some doubt; see the notes after the results.", "values": {"filled_shells": {"Zn 3d": {"electrons_per_atom": 10.0, "centre_eV": -7.66, "lower_mark_eV": -8.0, "upper_mark_eV": -7.3}, "Sn 5s": {"electrons_per_atom": 1.7, "centre_eV": -7.2, "lower_mark_eV": -8.5, "upper_mark_eV": -4.0}, "Sn 5p": {"electrons_per_atom": 4.3, "centre_eV": -1.73, "lower_mark_eV": -3.8, "upper_mark_eV": -0.6}}, "states_at_the_fermi_level_per_eV_per_atom": 0.4, "mean_states_per_eV_per_atom_in_ranges_from_the_fermi_level": {"−1.5 to 0 eV": 0.57, "−0.3 to 0 eV": 0.26, "0 to 0.3 eV": 0.45, "0 to 1.5 eV": 0.51}, "shares_at_the_fermi_level_percent": {"Ca 3d": 48, "Sn 5p": 33, "Sn 5s": 1, "the rest": 18}, "states_at_the_fermi_level_per_eV_per_atom_of_its_element": {"Ca 3d": 0.38, "Zn 3d": 0.009, "Sn 5s": 0.007, "Sn 5p": 0.4}}, "structure": {"cell": {"a": 12.458, "b": 4.508, "c": 12.421}, "sites": [["Ca", "4c", 0.0549, 0.25, 0.1205], ["Ca", "4c", 0.2115, 0.25, 0.8016], ["Ca", "4c", 0.3758, 0.25, 0.0581], ["Zn", "4c", 0.129, 0.25, 0.3693], ["Sn", "4c", 0.3071, 0.25, 0.4931], ["Sn", "4c", 0.4774, 0.25, 0.8138]], "relaxed_in": "r²SCAN", "starting_structure": "a calculated one from the Alexandria database"}, "ground_state": {"method": "r²SCAN", "program": "our DFT code", "energy_above_hull_meV_per_atom": 33, "magnetic_order": "ferromagnetic", "kind_of_order_is_decided_in_this_method": false}, "notes_on_the_results": {"notes": ["Within 1.5 eV of the Fermi level the density of states, per eV and atom and averaged over about 0.1 eV, is highest (0.86) at −1.15 eV. It stays above half of that from −2.38 to −0.48 eV, which reaches beyond those 1.5 eV. Within 1.5 eV of the Fermi level it is lowest (0.18) at −0.30 eV.", "The remaining notes are on the crystal's structure and ground state.", "The magnetic order is undecided, since a rougher run with opposed spins, which are slight within the atomic spheres, ended near or below parallel spins and wasn't followed up. DFT often gives a metal weak moments that the real one lacks, so this one's may not be real."]}, "run_times": {"this_property": ["Our DFT code, r²SCAN single point with density of states, 2 runs (24 atoms, 72 k-points, 540-point k-mesh for the density of states, spin-polarised): 8.4 to 11 min each on 16 vCPUs (Intel Xeon).", "Of these, the runs added for the analysis of the shells (methods run: r²SCAN) used 2.2 vCPU-hours.", "Of these, the runs added for the analysis of the Fermi level (methods run: r²SCAN) used 2.8 vCPU-hours.", "A calculation may also rest on runs that weren't added for it."]}}